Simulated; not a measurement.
{"subject": "wurtzite CdS with I on 2.78% of the S sites (5.5×10²⁰ cm⁻³)", "series": ["Dopants on 2.78% of the S sites of wurtzite CdS (5.5×10²⁰ cm⁻³)", "I on S in wurtzite CdS"], "host": {"name": "wurtzite CdS", "space_group": "P6_3mc", "conventional_vectors_ang": {"a": [2.072, 3.588, 0.0], "b": [2.072, -3.588, 0.0], "c": [0.0, 0.0, -6.736]}, "about": "Its lattice was relaxed beforehand in our DFT code, with r²SCAN+rVV10.", "conduction_edge_at": "Γ", "valence_edge_at": "Γ"}, "cell": {"about": "One neutral dopant in a periodic cell with the undoped lattice, so the dopants form an ordered array, all of them substitutional, with no pairs, clusters or compensating defects. It doesn't show whether so much can be dissolved, or how much of it would be active in a real sample. In particular, one neutral dopant can't form a negative DX centre by taking another's electron.", "formula": "Cd36S35I", "nearest_dopants_apart_ang": 12.4, "vectors_ang": [[6.215, 10.765, 0.0], [-6.215, 10.765, 0.0], [0.0, 0.0, 13.472]]}, "structure": {"method": "r²SCAN in VASP 6.6.1 (our patched build), on a k-mesh of 3×3×3, through Γ, with our own optimiser. PBEsol first relaxed 6 starts with no symmetry in a cell of 72 atoms: the dopant on its site, with its neighbours moved out or in, with a bond broken in either of two ways, and shaken. r²SCAN then relaxed the lowest few there, each with the symmetry that it nearly had, and the best once more with no symmetry and a bond stretched. A form with less symmetry is taken only if it's lower by about 0.03 eV. In r²SCAN, a dopant whose valence differs from the replaced atom's began with a moment, and unless one is given lost it, or was lower without it. A hybrid's own relaxation, which wasn't run, might trap a carrier that this leaves free.", "site": "S site, beside 4 Cd", "point_group": "3m", "keeps_the_site's_symmetry": true, "dopant's_move_ang": 0.04, "bonds_ang": ["Cd 2.941", "Cd 2.941", "Cd 2.941", "Cd 2.976"], "the_replaced_atom's_bonds_ang": ["Cd 2.532", "Cd 2.532", "Cd 2.532", "Cd 2.538"], "atoms_near_the_dopant_ang": ["I 0.000 0.000 0.000", "Cd 0.000 2.760 1.016", "Cd 2.390 -1.380 1.016", "Cd -2.390 -1.380 1.016", "Cd 0.000 0.000 -2.976", "S 2.062 -3.627 0.013", "S -2.062 -3.627 0.013", "S -2.110 3.600 0.013", "S 2.110 3.600 0.013", "S 4.172 0.027 0.013", "S -4.172 0.027 0.013", "S 0.000 2.447 -3.383", "S 2.119 -1.223 -3.383", "S -2.119 -1.223 -3.383"]}, "lattice_strain": {"method": "r²SCAN in VASP 6.6.1 (our patched build): the doped cell's stress, less the undoped cell's and corrected for the plane waves' cutoff and the forces left on its atoms, over the host's stiffness. This is the strain that would free the cell, to first order, averaged over the dopant's orientations. It includes the free carriers' own effect. The bands below are at the undoped lattice, and the gap's further change is the undoped host's under this strain, in r²SCAN.", "known_error": "Against measured lattices, for 17 dopants in Si, Ge, diamond, GaAs, GaSb and two oxides, the median error in the strain over the dopants' density was 0.25 Å³, or 9%, with every sign right, which passed our check. In those oxides, Nb's in SrTiO₃ was 1% too large, and Sn's in In₂O₃ 37% too small. It has no layered host.", "mean_linear_strain_percent": 0.512, "by_axis_percent": {"across c": 0.439, "along c": 0.659}, "linear_strain_over_the_dopants'_density_ang3": 9.24, "gap's_further_change_eV": -0.042}, "bands": {"method": "Each method is a self-consistent run in VASP 6.6.1 (our patched build) on the structure above, with a Gaussian smearing of 0.08 eV and no spin–orbit coupling. Our own script unfolds its orbitals by projecting them on the host's Bloch states. A doped cell's band edge is where most of the weight of the host's edge state has gone, so the dopant's own states may lie in the gap beyond it. Where the dopant splits degenerate states, an edge or valley is the mean of those that fold onto one k-point of the cell. Changes are from the same cell with no dopant, and an edge's own shift is against the mean potential at the cores of the host's atoms beyond the dopant's neighbours. A share on an atom is that of the weight within all the atoms' spheres. Carriers count as free where over half of their orbital (or 35%, if that gives a whole number of them) lies on the host's few states nearest the edge, or nearly all on its nearest dozen, and the edge itself holds some. Two filled orbitals that share one such state evenly count as one. The plane waves reach 330 eV, with the PAW files Cd_GW, I_GW and S_GW. The undoped host's Fermi surface for that many carriers comes from fine k-meshes of its primitive cell, in the same method, at 0 K, and gives the rigid bands' values. The unfolded band's shift and slope at one pair of k-points then give the values with the dopant, and those with the same carriers in a uniform background in its place. Those points lie away from the array's Bragg planes, on HSE06's surface for the nearest of 0.5, 1, 2 or 3 carriers in the cell. An ordered array also slows an orbital just by mixing in the host's states that it folds nearby, as a random alloy wouldn't. So the slope is divided by that which the same mixture of up to 14 of the nearest would have in the rigid bands. The Fermi level and the edges keep the array's repulsion between those states, except among nearly level ones, whose mean is taken. The optical mass is ne²/ε₀ωp², with ωp unscreened, so a measured plasma edge lies lower by about √ε∞. It has no enhancement by phonons. None of these functionals has the carriers' dynamical screening, which narrows a real doped crystal's gap, and only the hybrid has part of their exchange. The absorption edge is the lowest vertical transition that the carriers don't block, whether or not it's allowed, with no excitons or band tails. The band that holds no carriers is taken to shift as its edge does. The array folds host states near the conduction edge onto each other, and the dopant's self-consistent potential mixes them. The scattering potential is the root-mean-square matrix element between those that first become nearly level, about 0.85 eV from the edge and 0.47 Å⁻¹ apart, times the cell's volume. Where a second band is nearly level at the same wavevector, the mean includes the element with it too, which may be zero by symmetry. In the Born approximation the rate of scattering between them goes as its square. It isn't a mobility, and says nothing of scattering between other states. It's left out where the dopant mixes them strongly with further levels.", "known_error": "The masses missed our check against measured plasma energies: for 10 pairs of host and dopant, HSE06's median error was 32%, and the meta-GGAs' 19 to 34%. In HSE06, Mo in In₂O₃ got no mass, and counts as a miss. P in Ge was within 1%, Sn in In₂O₃ about 10% too light, C in GaAs 45% too heavy, and Nb in SrTiO₃ 65% too light. Two labs' masses for Al in ZnO themselves differ by a factor of 1.8. The rise of the absorption edge, or of the Fermi level over the valence edge, missed our check: for 10 donors in oxides and GaN, HSE06's was always above the measured one, by a median of 0.24 eV, or 82%, and the meta-GGAs' by 0.23 to 0.29 eV. It had the right order in 39 of the 41 pairs of one lab's samples that differ by over 0.05 eV. The gap's narrowing by carriers missed our check: for Si in β-Ga₂O₃ and Zn in GaAs, HSE06 gave only about 12% of that inferred from measurements, and the meta-GGAs about 5%. In our tests on F in ZnO and Al in Si, a cutoff of 620 eV with finer grids moved the meta-GGAs' change of gap, Fermi level and mass by at most 1%. For Al in 54 atoms of Si, a finer k-mesh moved HSE06's by 3%, 1% and under 1%. The array's shape matters. For 147 dopants in two shapes of cell, scaled to one concentration, r²SCAN's change of gap differed by a median of 0.012 eV (28% of it), and for one in ten by over 0.04 eV, or more than its own size. Between two shapes of cell, for 120 donors and acceptors in r²SCAN, the dopant's effect on the Fermi level differed by a median of 0.006 eV (2% of its depth), and for one in ten by over 0.04 eV (9%). Its effect on the mass differed by under 4% of the mass for nine in ten.", "HSE06, a screened hybrid": {"k_mesh": "2×2×2, shifted off Γ", "spin": "It was run without spin.", "outcome": "Each dopant gives 1 free electron to the host's conduction band, or 5.5×10²⁰ cm⁻³.", "undoped_gap_eV": 2.215, "gap_change_eV": -0.055, "conduction_edge": {"shift_eV": -0.076, "weight_kept_percent": 99, "on_the_dopant_percent": 0.8}, "valence_edge": {"shift_eV": -0.021, "weight_kept_percent": 96, "on_the_dopant_percent": 0.9}, "free_electrons": {"with_the_dopant": {"fermi_level_above_the_conduction_edge_eV": 0.966, "fermi_level_above_the_valence_edge_eV": 3.126, "absorption_edge's_rise_eV": 1.059, "optical_mass_in_electron_masses": 0.355, "unscreened_plasma_energy_eV": 1.47}, "undoped_in_a_uniform_background": {"gap_change_eV": -0.07, "fermi_level_above_the_conduction_edge_eV": 0.972, "absorption_edge's_rise_eV": 1.05, "optical_mass_in_electron_masses": 0.353, "unscreened_plasma_energy_eV": 1.47}, "undoped_with_rigid_bands": {"fermi_level_above_the_conduction_edge_eV": 0.954, "absorption_edge's_rise_eV": 1.102, "optical_mass_in_electron_masses": 0.358, "optical_mass_by_axis": {"across c": 0.369, "along c": 0.337}, "unscreened_plasma_energy_eV": 1.46, "states_at_the_fermi_level_per_eV_cm3": 1.2e+21}}, "band_at_the_fermi_surface": {"slope_over_the_undoped_band's": 1.01, "with_only_the_seven_nearest_put_down_to_the_array": 1.01, "with_the_array's_own_slowing": 1.0, "weight_kept_percent": 98, "on_the_dopant_percent": 1.1, "mostly_in_its_shell": "p", "on_the_replaced_atom_when_undoped_percent": 1.5}, "scattering_potential_for_electrons_eV_ang3": 39.0}, "r²SCAN, a meta-GGA": {"k_mesh": "4×4×4, shifted off Γ", "spin": "It was run without spin.", "outcome": "Each dopant gives 1 free electron to the host's conduction band, or 5.5×10²⁰ cm⁻³.", "undoped_gap_eV": 1.659, "gap_change_eV": -0.002, "conduction_edge": {"shift_eV": -0.02, "weight_kept_percent": 99, "on_the_dopant_percent": 0.8}, "valence_edge": {"shift_eV": -0.018, "weight_kept_percent": 96, "on_the_dopant_percent": 0.8}, "free_electrons": {"with_the_dopant": {"fermi_level_above_the_conduction_edge_eV": 0.943, "fermi_level_above_the_valence_edge_eV": 2.6, "absorption_edge's_rise_eV": 1.081, "optical_mass_in_electron_masses": 0.376, "unscreened_plasma_energy_eV": 1.43}, "undoped_in_a_uniform_background": {"gap_change_eV": -0.016, "fermi_level_above_the_conduction_edge_eV": 0.95, "absorption_edge's_rise_eV": 1.074, "optical_mass_in_electron_masses": 0.374, "unscreened_plasma_energy_eV": 1.43}, "undoped_with_rigid_bands": {"fermi_level_above_the_conduction_edge_eV": 0.946, "absorption_edge's_rise_eV": 1.086, "optical_mass_in_electron_masses": 0.375, "optical_mass_by_axis": {"across c": 0.386, "along c": 0.353}, "unscreened_plasma_energy_eV": 1.43, "states_at_the_fermi_level_per_eV_cm3": 1.3e+21}, "rigid_bands'_change_with_spin_orbit_coupling": {"fermi_level's_depth_eV": 0.0, "optical_mass_percent": 0}}, "band_at_the_fermi_surface": {"slope_over_the_undoped_band's": 1.0, "with_only_the_seven_nearest_put_down_to_the_array": 0.99, "with_the_array's_own_slowing": 0.99, "weight_kept_percent": 98, "on_the_dopant_percent": 1.1, "mostly_in_its_shell": "p", "on_the_replaced_atom_when_undoped_percent": 1.5}, "scattering_potential_for_electrons_eV_ang3": 32.0}, "TASK, a meta-GGA made for band gaps": {"k_mesh": "4×4×4, shifted off Γ", "spin": "It was run without spin.", "outcome": "Each dopant gives 1 free electron to the host's conduction band, or 5.5×10²⁰ cm⁻³.", "undoped_gap_eV": 2.785, "gap_change_eV": -0.043, "conduction_edge": {"shift_eV": -0.057, "weight_kept_percent": 99, "on_the_dopant_percent": 0.7}, "valence_edge": {"shift_eV": -0.014, "weight_kept_percent": 96, "on_the_dopant_percent": 0.7}, "free_electrons": {"with_the_dopant": {"fermi_level_above_the_conduction_edge_eV": 0.822, "fermi_level_above_the_valence_edge_eV": 3.564, "absorption_edge's_rise_eV": 0.92, "optical_mass_in_electron_masses": 0.396, "unscreened_plasma_energy_eV": 1.39}, "undoped_in_a_uniform_background": {"gap_change_eV": -0.049, "fermi_level_above_the_conduction_edge_eV": 0.829, "absorption_edge's_rise_eV": 0.922, "optical_mass_in_electron_masses": 0.393, "unscreened_plasma_energy_eV": 1.4}, "undoped_with_rigid_bands": {"fermi_level_above_the_conduction_edge_eV": 0.822, "absorption_edge's_rise_eV": 0.963, "optical_mass_in_electron_masses": 0.395, "optical_mass_by_axis": {"across c": 0.412, "along c": 0.365}, "unscreened_plasma_energy_eV": 1.39, "states_at_the_fermi_level_per_eV_cm3": 1.3e+21}}, "band_at_the_fermi_surface": {"slope_over_the_undoped_band's": 1.0, "with_only_the_seven_nearest_put_down_to_the_array": 1.0, "with_the_array's_own_slowing": 0.99, "weight_kept_percent": 98, "on_the_dopant_percent": 0.9, "mostly_in_its_shell": "s", "on_the_replaced_atom_when_undoped_percent": 1.3}, "scattering_potential_for_electrons_eV_ang3": 61.0}, "LAK, a meta-GGA made for gaps and bonding": {"k_mesh": "4×4×4, shifted off Γ", "spin": "It was run without spin.", "outcome": "Each dopant gives 1 free electron to the host's conduction band, or 5.5×10²⁰ cm⁻³.", "undoped_gap_eV": 2.002, "gap_change_eV": 0.011, "conduction_edge": {"shift_eV": -0.008, "weight_kept_percent": 99, "on_the_dopant_percent": 0.8}, "valence_edge": {"shift_eV": -0.019, "weight_kept_percent": 96, "on_the_dopant_percent": 0.8}, "free_electrons": {"with_the_dopant": {"fermi_level_above_the_conduction_edge_eV": 0.881, "fermi_level_above_the_valence_edge_eV": 2.895, "absorption_edge's_rise_eV": 1.028, "optical_mass_in_electron_masses": 0.384, "unscreened_plasma_energy_eV": 1.41}, "undoped_in_a_uniform_background": {"gap_change_eV": 0.0, "fermi_level_above_the_conduction_edge_eV": 0.887, "absorption_edge's_rise_eV": 1.022, "optical_mass_in_electron_masses": 0.382, "unscreened_plasma_energy_eV": 1.42}, "undoped_with_rigid_bands": {"fermi_level_above_the_conduction_edge_eV": 0.887, "absorption_edge's_rise_eV": 1.022, "optical_mass_in_electron_masses": 0.382, "optical_mass_by_axis": {"across c": 0.392, "along c": 0.363}, "unscreened_plasma_energy_eV": 1.42, "states_at_the_fermi_level_per_eV_cm3": 1.3e+21}}, "band_at_the_fermi_surface": {"slope_over_the_undoped_band's": 0.99, "with_only_the_seven_nearest_put_down_to_the_array": 0.99, "with_the_array's_own_slowing": 0.99, "weight_kept_percent": 98, "on_the_dopant_percent": 1.1, "mostly_in_its_shell": "p", "on_the_replaced_atom_when_undoped_percent": 1.4}, "scattering_potential_for_electrons_eV_ang3": 41.0}, "agreement": "The methods agree on the number of free carriers. At the undoped lattice the gap narrows in HSE06 and TASK, and changes by no more than 0.01 eV in r²SCAN, and widens in LAK. Against the rigid bands', the optical mass changes by no more than 8% in HSE06, r²SCAN, TASK and LAK."}, "run_times": ["PBEsol relaxation of a doped cell in VASP, 6 runs (72 atoms): 837 to 1,744 s each on 8 vCPUs (AMD EPYC, Intel Xeon).", "r²SCAN relaxation of a doped cell in VASP, 2 runs (72 atoms): 783 to 3,952 s each on 32 vCPUs (AMD EPYC).", "r²SCAN bands of the doped cell in VASP (72 atoms): 867 s on 32 vCPUs (AMD EPYC).", "r²SCAN stress of the doped cell in VASP (72 atoms): 2,388 s on 32 vCPUs (AMD EPYC).", "r²SCAN stress of the undoped cell in VASP (72 atoms): 1,086 s on 32 vCPUs (AMD EPYC).", "r²SCAN bands of the undoped cell in VASP (72 atoms): 857 s on 32 vCPUs (Intel Xeon).", "r²SCAN bands of the undoped cell with carriers in a uniform background in VASP (72 atoms): 802 s on 32 vCPUs (AMD EPYC).", "TASK bands of the doped cell in VASP (72 atoms): 774 s on 32 vCPUs (Intel Xeon).", "TASK bands of the undoped cell in VASP (72 atoms): 837 s on 32 vCPUs (AMD EPYC).", "TASK bands of the undoped cell with carriers in a uniform background in VASP (72 atoms): 1,280 s on 32 vCPUs (AMD EPYC).", "LAK bands of the doped cell in VASP (72 atoms): 708 s on 32 vCPUs (AMD EPYC).", "LAK bands of the undoped cell in VASP (72 atoms): 1,139 s on 32 vCPUs (AMD EPYC).", "LAK bands of the undoped cell with carriers in a uniform background in VASP (72 atoms): 815 s on 32 vCPUs (Intel Xeon).", "HSE06 bands of the doped cell in VASP (72 atoms): 8,820 s on 32 vCPUs (AMD EPYC).", "HSE06 bands of the undoped cell in VASP (72 atoms): 9,607 s on 32 vCPUs (AMD EPYC).", "HSE06 bands of the undoped cell with carriers in a uniform background in VASP (72 atoms): 9,843 s on 32 vCPUs (AMD EPYC)."]}